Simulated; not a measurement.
{"formula": "Ca2InNbO6", "space_group": "P2_1/c", "property": "relaxed structure and ground state", "method": {"name": "PBEsol", "program": "dft", "in_general": "The crystal is relaxed with density functional theory in a plane-wave PAW code, using PBEsol, a GGA functional, with spin. DFT starts from a learned potential's guess (PET-MAD or PET-OMat) where that lies near the starting structure, and from the starting structure too where the guess goes far. A few collinear magnetic orders are tried wherever a moment survives, and the relaxation keeps the starting symmetry unless such an order lowers it. All this is at 0 K, for perfectly ordered crystals, without zero-point energy, spin–orbit coupling, a Hubbard U or long-range dispersion forces."}, "values": {"volume_Å3_per_atom": 12.37, "density_g_per_cm3": 5.15, "formation_energy_eV_per_atom": -2.705, "band_gap_eV": 3.51, "least_direct_gap_eV": 3.7, "magnetic_order": "none"}, "structure": {"cell": {"a": 5.49, "b": 5.71, "c": 9.629, "beta": 124.96}, "sites": [["Ca", "4e", 0.2621, -0.0563, 0.7467], ["In", "2a", 0, 0, 0], ["Nb", "2d", 0.5, 0, 0.5], ["O", "4e", 0.1525, -0.0425, 0.2613], ["O", "4e", 0.2597, 0.189, 0.5523], ["O", "4e", 0.3771, 0.7124, 0.5619]], "relaxed_in": "PBEsol", "starting_structure": "a measured one from the Crystallography Open Database", "before_relaxation": {"space_group": "P2_1/c", "cell": {"a": 5.528, "b": 5.711, "c": 9.666, "beta": 124.89}, "sites": [["Ca", "4e", 0.25, 0, 0.75], ["In", "2a", 0, 0, 0], ["Nb", "2d", 0.5, 0, 0.5], ["O", "4e", 0.1573, 0, 0.2613], ["O", "4e", 0.2613, 0.1867, 0.552], ["O", "4e", 0.3653, 0.7093, 0.552]]}}, "measured": ["The calculation began from the structure of COD 1533610 (Journal of Solid State Chemistry 177 979 2004)."], "notes_on_the_results": {"notes": ["Relaxed Ca₂InNbO₆: space group P2_1/c, 20 atoms in the primitive cell, 12.37 Å³ per atom, 5.15 g/cm³", "Neighbours: Ca has 8 O at 2.30 to 2.86 Å [1 more O at 3.31 Å]. In has 6 O (2 at 2.15, 2 at 2.16 and 2 at 2.17 Å) [InO₆ octahedron, angles 87 to 93°]. Nb has 6 O (2 at 1.98 and 4 at 1.99 Å) [NbO₆ octahedron]. O1 has 1 Nb at 1.99 Å, 1 In at 2.16 Å and 2 Ca at 2.30 and 2.39 Å. O2 has 1 Nb at 1.98 Å, 1 In at 2.15 Å and 3 Ca (1 at 2.33, 1 at 2.63 and 1 at 2.76 Å). O3 has 1 Nb at 1.99 Å, 1 In at 2.17 Å and 3 Ca (1 at 2.34, 1 at 2.57 and 1 at 2.86 Å). The shortest Ca–In distance is 3.20 Å, Ca–Nb 3.23 Å, Ca–Ca 3.85 Å and In–Nb 3.95 Å.", "DFT ends in this structure both from the starting structure and from a learned potential's guess.", "Formation energy: −2.705 eV per atom, from fcc Ca (space group Fm-3m), tetragonal In (space group I4/mmm), bcc Nb (space group Im-3m) and O₂ molecules.", "Magnetism: no moments survive from a start with parallel spins.", "Band gap (PBEsol): 3.51 eV, indirect, from a point near k = (0.24, 0.32, −0.13) to Γ. The least direct gap is 3.70 eV, at Γ. Here k is in the reciprocal axes of the conventional cell."]}, "run_times": {"this_calculation": ["The learned potential PET-MAD, first guess at the structure, which DFT may not use (20 atoms): 15 s on 4 vCPUs (AMD EPYC).", "PBEsol single point, 3 runs (20 atoms): from 21 s (150 k-points) to 40 s (36 k-points, spin-polarised) on 4 vCPUs (Intel Xeon), summing to 97 s.", "PBEsol relaxation, 2 runs (20 atoms): 44 s (36 k-points, 6 steps) and 50 s (24 k-points, 8 steps) on 4 vCPUs (Intel Xeon).", "PBEsol single point with band energies (20 atoms, 36 k-points, bands at 92 k-points): 9 s on 16 vCPUs (Intel Xeon).", "PBEsol single point with band energies, 2 runs (20 atoms, 36 k-points): 16 s (bands at 27 k-points) and 22 s (bands at 17 k-points) on 4 vCPUs (Intel Xeon).", "Together these used 19 vCPU-minutes."]}}